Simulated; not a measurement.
{"formula": "Ba3NiSb2O9", "space_group": "P-3m1", "property": "relaxed structure and formation energy", "method": {"name": "r²SCAN+U (U = 2.4 eV on Ni)", "program": "dft", "known_error": "On oxides and halides with a U in our tests, it missed measured formation enthalpies by 0.03 eV per atom and volumes by 1% on average. Its competing phases and elements may have used any of our builds. Put on one zero, their energies agreed within 0.13 meV per atom in nine of ten, but about one magnetic run in fifty ended in another state."}, "notes": ["A learned potential took the relaxation's first steps, and DFT finished it. No distortion of lower symmetry was looked for, except any that an order of spins or orbitals brings, so the crystal may be unstable against one.", "The values with spin–orbit coupling rest on a further run, with no atom moved and the spins started along c. All the others leave it out.", "The hull is built from a list of measured and predicted phases of these elements, in the same method. Most of those were relaxed by a learned potential and then loosely by DFT, which in a few left the potential's cell as it was.", "The energies of the metals with a U, and of O₂, F₂ and Cl₂, each have a shift that is fitted to measured formation enthalpies.", "A label such as Ba1 counts that element's sites, in the structure's order.", "The formation energy is relative to bcc Ba, Ni's fitted energy, rhombohedral Sb and O₂'s fitted energy.", "Its gap is called direct or indirect in the zone of the magnetic cell, which is twice as large as the crystal's primitive cell and folds its bands.", "In our tests on oxides of divalent Mn or Ni, the gap in r²SCAN with a U was mostly too narrow, by up to 1.8 eV.", "r²SCAN+U can choose the wrong magnetic order, or give one to a crystal that really has none."], "caution": "Some of these results are doubtful; see the notes after them.", "structure": {"cell": {"a": 5.762, "c": 7.093}, "sites": [["Ba", "1a", 0, 0, 0], ["Ba", "2d", "1/3", "2/3", 0.345], ["Ni", "1b", 0, 0, 0.5], ["Sb", "2d", "1/3", "2/3", 0.8274], ["O", "3e", 0.5, 0, 0], ["O", "6i", 0.1703, 0.8297, 0.6766]], "relaxed_in": "r²SCAN+U (U = 2.4 eV on Ni)", "before_relaxation": {"source": "a calculated one from the Alexandria database", "space_group": "P-3m1", "cell": {"a": 5.837, "c": 7.177}, "sites": [["Ba", "1a", 0, 0, 0], ["Ba", "2d", "1/3", "2/3", 0.3436], ["Ni", "1b", 0, 0, 0.5], ["Sb", "2d", "1/3", "2/3", 0.8262], ["O", "3e", 0.5, 0, 0], ["O", "6i", 0.1701, 0.8299, 0.6758]]}}, "values": {"formation_energy_eV_per_atom": -2.343, "energy_above_hull_meV_per_atom": 0, "band_gap_eV": 1.27, "gap_is_direct": false, "least_direct_gap_eV": 1.3, "density_g_per_cm3": 6.99, "volume_Å3_per_atom": 13.6, "magnetic_order": "antiferromagnetic", "kind_of_order_is_decided_in_this_method": true, "net_moment_μB_per_formula_unit": 0.0, "formation_energy_with_spin_orbit_eV_per_atom": -2.338, "band_gap_with_spin_orbit_eV": 1.27, "dimensions_of_bonding": 3, "is_polar": false, "nearest_neighbours_Å": {"Sb–O": 1.95, "Ni–O": 2.11, "Ba–O": 2.86}, "neighbours": {"Ba1": "12 O (6 at 2.86 and 6 at 2.88 Å) [BaO₁₂ cuboctahedron]", "Ba2": "12 O (3 at 2.86, 6 at 2.89 and 3 at 2.96 Å) [BaO₁₂ cuboctahedron]", "Ni": "6 O at 2.11 Å [NiO₆ octahedron]", "Sb": "6 O (3 at 1.95 and 3 at 2.07 Å) [SbO₆ octahedron]", "O1": "2 Sb at 2.07 Å (180° apart) and 4 Ba (2 at 2.88 and 2 at 2.96 Å)", "O2": "1 Sb at 1.95 Å, 1 Ni at 2.11 Å (Sb–O–Ni 177°) and 4 Ba (2 at 2.86 and 2 at 2.89 Å)"}, "shortest_distances_of_other_pairs_Å": {"Ba–Sb": 3.42, "Ba–Ni": 3.5, "Ba–Ba": 3.99}, "lowest_mixture_of_other_formulas": [{"formula": "Ba4Sb2O9", "space_group": "P6_3/m", "share_of_atoms": 0.667, "formation_energy_eV_per_atom": -2.574, "structure_is_by_analogy": true}, {"formula": "BaSb2O6", "space_group": "P-31m", "share_of_atoms": 0.2, "formation_energy_eV_per_atom": -2.174, "structure_is_from": "the Materials Project"}, {"formula": "NiO", "space_group": "Fm-3m", "share_of_atoms": 0.133, "formation_energy_eV_per_atom": -1.234, "structure_is_from": "the Materials Project"}], "energy_above_that_mixture_meV_per_atom": -28}, "measured": ["Measured on Ba3NiSb2O9 (hexagonal elpasolite, P63mc): density 6.64 g/cm³.", "Measured on Ba3NiSb2O9 (P63mc): volume 14.15 Å³/atom (diffraction)."], "notes_on_the_results": {"notes": ["Through its 12 O, Ba1 shares faces with 6 Ba, 2 Ni and 6 Sb, and corners with 12 Ba. Through its 12 O, Ba2 shares faces with 6 Ba, 3 Ni and 5 Sb, and corners with 12 Ba. Through its 6 O, Ni shares faces with 8 Ba, and corners with 6 Sb. Through its 6 O, Sb shares faces with 8 Ba, and corners with 3 Ni and 3 Sb (Sb–O–Sb 180°).", "Another structure of this formula, one from the Materials Project in space group P6_3/mmc, lies 3 meV per atom below the crystal, which counts as a tie, and its volume is about 5% larger.", "A non-collinear magnetic order, of which none was calculated, is likely to be lower.", "Occupations of the d shells' natural orbitals, out of 1 for each spin, with U = 2.4 eV on Ni: Ni, majority 1.00 × 3, 0.99 × 2 and minority 1.00 × 3, 0.12 × 2."]}, "run_times": {"relaxation_and_ground_state": ["The learned potential PET-OMat, first guess at the structure, which DFT may not use (15 atoms): 13 s on 4 vCPUs (AMD EPYC).", "r²SCAN+U single point, 6 runs: from 7 s (15 atoms, 36 k-points, light settings) to 23 s (30 atoms, 24 k-points, spin-polarised, light settings) on 4 vCPUs (AMD EPYC), summing to 84 s.", "r²SCAN+U single point, 4 runs (spin-polarised): from 9 s (30 atoms, 24 k-points, light settings) to 33 s (30 atoms, 144 k-points) on 16 vCPUs (AMD EPYC), summing to 66 s.", "r²SCAN+U relaxation (15 atoms, 4×4×4 k-mesh, spin-polarised, 6 steps): 9 s on 16 vCPUs (AMD EPYC).", "r²SCAN+U single point with band energies, 3 runs (30 atoms, spin-polarised): from 16 s (24 k-points, bands at 10 k-points) to 55 s (144 k-points, bands at 74 k-points) on 16 vCPUs (AMD EPYC), summing to 1.9 min.", "r²SCAN+U+SOC single point with band energies (30 atoms, 24 k-points, bands at 10 k-points): 49 s on 16 vCPUs (AMD EPYC).", "Together these used 69 vCPU-minutes."]}}